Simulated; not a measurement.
{"formula": "Pd4CuGaAs", "space_group": "P4/mmm", "property": "plasma frequency and Fermi velocity", "method": {"name": "r²SCAN", "program": "The DFT code and BoltzTraP2 26.3.1", "known_error": "In our tests on 28 metals, its plasma frequencies missed the measured ones by 13% in the median and were mostly too high, most of all in the magnets Fe and FeSn, at 1.7 and 2.6 times the measured."}, "notes": ["BoltzTraP2 interpolated the bands from 1170 irreducible k-points. The sums over the Fermi surface are at 300 K, without spin–orbit coupling. The plasma frequency is Drude's, unscreened. All electrons are taken to have one mean free path λ, which isn't calculated. Correlations that make electrons heavier are left out."], "values": {"plasma_frequency_eV": 5.24, "rms_fermi_velocity_1e5_m_per_s": 6.55, "resistivity_times_mean_free_path_1e-16_ohm_m2": 13.4, "lowest_plasma_frequency_eV": 4.77, "highest_plasma_frequency_eV": 6.08, "resistivity_times_mean_free_path_along_best_axis_1e-16_ohm_m2": 10.9, "resistivity_times_mean_free_path_along_worst_axis_1e-16_ohm_m2": 15.1}, "structure": {"cell": {"a": 3.978, "c": 6.654}, "sites": [["Pd", "4i", 0, 0.5, 0.263], ["Cu", "1a", 0, 0, 0], ["Ga", "1c", 0.5, 0.5, 0], ["As", "1b", 0, 0, 0.5]], "relaxed_in": "r²SCAN", "starting_structure": "a calculated one, made by putting other elements into a structure from the Materials Project or the Crystallography Open Database and relaxing it with the learned potential PET-OMat"}, "ground_state": {"method": "r²SCAN", "program": "dft", "energy_above_hull_meV_per_atom": 33, "magnetic_order": "none"}, "notes_on_the_results": {"notes": ["The plasma frequency is 4.77 eV in the ab plane and 6.08 along c, with a root mean square of 5.24. On their own k-mesh, these sums have 0.37 states per eV and atom at the Fermi level.", "The resistivity times λ is 15.1 × 10⁻¹⁶ Ω m² in the ab plane and 10.9 along c, with a harmonic mean of 13.4."]}, "run_times": {"this_property": ["r²SCAN single point with band energies, 2 runs (7 atoms, 392 k-points): 9 s (bands at 75 k-points) and 10 s (bands at 192 k-points) on 4 vCPUs (AMD EPYC).", "r²SCAN single point with band energies, 5 runs (7 atoms, 392 k-points): from 8 s (bands at 450 k-points) to 18 s (bands at 1,170 k-points) on 16 vCPUs (Intel Xeon), summing to 60 s.", "BoltzTraP2, band interpolation and Boltzmann transport, 4 runs (7 atoms, 6 bands): from 12 s (192 irreducible k-points) to 17 s (1,170 irreducible k-points) on 4 vCPUs (Intel Xeon), summing to 54 s.", "Together these used 21 vCPU-minutes."]}}